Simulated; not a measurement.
{"formula": "HfTiInC", "space_group": "P-6m2", "property": "optical response and colour of a metal", "method": {"name": "r²SCAN", "program": "dft", "known_error": "In our tests on 21 metals, its reflectance near 633 nm missed the measured one by 4 percentage points in the median, but by 19 to 28 in copper, TiN and AuAl₂, and in an earlier test by 38 in VN."}, "notes": ["The spectrum is that of independent particles, without local fields or spin–orbit coupling. The free electrons' damping isn't calculated, but taken as 0.1 eV. The transitions between bands are smeared by 0.1 eV, and their lifetimes, which would smooth peaks and dips, are left out.", "A reflectance is a flat surface's at normal incidence, and the colour is that of its mirror reflection in daylight. They and ε are means over polarisations. The film is free-standing and has that mean ε, and the sunlight is AM1.5G. The sphere is far smaller than the wavelength, and a value for a range is a mean over photon energy.", "The lowest plasmon is taken as the first energy at which ε₁ rises through zero with an ε₂ under 2, or under 5 if that zero is sharp. The strongest peak of energy loss can lie far higher. Over 8 eV ε₁ often grazes zero, so the plasmon can be many eV wide, and another zero could have counted. Its energy hasn't been tested against measurement."], "structure": {"cell": {"a": 3.23, "c": 14.467}, "sites": [["Hf", "2g", 0, 0, 0.3265], ["Ti", "2h", "1/3", "2/3", 0.1656], ["In", "1a", 0, 0, 0], ["In", "1d", "1/3", "2/3", 0.5], ["C", "2i", "2/3", "1/3", 0.2401]], "relaxed_in": "r²SCAN", "starting_structure": "a calculated one from the Open Quantum Materials Database"}, "values": {"unscreened_plasma_energy_of_free_electrons_eV": 3.85, "least_unscreened_plasma_energy_over_polarisations_eV": 1.85, "polarisation_of_plasmon_and_onset": "across c", "lowest_plasmon_eV": 14.79, "interband_onset_eV": null, "reflectance_percent": {"450 nm": 46, "550 nm": 50, "633 nm": 49, "650 nm": 49}, "permittivity_at_633_nm": {"ε1": 5.7, "ε2": 18}, "interband_ε2": {"0.5 eV": 22, "0.75 eV": 25, "1 eV": 29, "1.25 eV": 19, "1.5 eV": 22, "2 eV": 19, "3 eV": 12, "5 eV": 11}, "colour_CIELAB": {"L*": 76, "a*": -1, "b*": 4, "C*": 4}, "sunlight_absorbed_by_an_opaque_piece_percent": 48, "daylight_through_a_10_nm_film_percent": 25, "width_of_hyperbolic_range_eV": 0.0, "absorption_of_a_small_sphere_in_water_um2_per_um3": {"400 to 700 nm": 15, "700 to 1350 nm": 5.2}, "mean_interband_ε2_from_800_to_2500_nm": 23}, "ground_state": {"method": "r²SCAN", "program": "dft", "energy_above_hull_meV_per_atom": 24, "magnetic_order": "none"}, "notes_on_the_results": {"notes": ["The free electrons' plasma energy is 3.85 eV (4.5 across c and 1.9 along c). The plasmon is given for light polarised across c, where the crystal conducts best. That polarisation's ε₁ first rises through zero at 0.83 eV, but with an ε₂ of 35 that is too damped to count as a plasmon. The lowest zero that is sharp, or has little loss, is the plasmon at 14.79 eV.", "Up to 8 eV, the mean ε₂ of the transitions between bands has local peaks of 30 at 0.9 eV and 15 at 4.1 eV. For light polarised across c, the ε₂ of the transitions between bands is already over 1 at 0.3 eV, the lowest energy that is looked at, so no onset is given. A clear window, in which it stays under 1 just above the plasmon, is looked for only where the plasmon lies under 5 eV.", "At 633 nm, depending on the polarisation, it reflects 51% across c and 45% along c, a contrast of 6 points.", "The absorption of a small sphere of it in water has no strong, clear peak between 0.5 and 5 eV, but rises to 48 μm² per μm³ by 5 eV. The sphere's plasmon needs ε₁ near −3.5 and a small ε₂.", "From 4.07 eV to 5.14 eV, ε₁ is negative for one polarisation and positive for another, and that is the widest of several such stretches. But to count as hyperbolic it has to be larger in size than ε₂ in both, and no such range is 0.05 eV wide. Within that stretch it comes nearest at 4.26 eV, where ε is −3.6 + 13i across c and 4.3 + 15i along c."]}, "run_times": {"this_property": ["r²SCAN single point with independent-particle optics (8 atoms, 588 k-points, 117 bands, k·p interpolation between the k-points): 98 s on 4 vCPUs (Intel Xeon)."]}}